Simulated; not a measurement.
{"formula": "Ti3Nb2Ga2", "space_group": "R-3m", "property": "electric field gradients and quadrupole couplings", "method": {"name": "r²SCAN", "program": "dft", "known_error": "In our tests on 74 crystals, 83 quadrupole couplings of various elements lay typically 10% from the measured ones, and within 25% four times in five, though small ones can be far off."}, "notes": ["The gradients are for atoms at rest. Vzz is the tensor's principal value of largest size. A coupling is the size of eQVzz/h, for the isotope's tabulated quadrupole moment Q (Stone, IAEA, INDC(NDS)-0833, 2021). A site's number counts its element's sites in the structure's order."], "caution": "Some of these results are doubtful; see the notes after them.", "values": {"sites": {"Ti1": {"Vzz_1e21_V_per_m2": -4.84, "asymmetry": 0.0, "isotope": "49Ti", "quadrupole_coupling_size_MHz": 28.9, "highest_NQR_line_MHz": 6.19}, "Ti2": {"Vzz_1e21_V_per_m2": 2.74, "asymmetry": 0.0, "isotope": "49Ti", "quadrupole_coupling_size_MHz": 16.4, "highest_NQR_line_MHz": 3.51}, "Nb": {"Vzz_1e21_V_per_m2": -3.17, "asymmetry": 0.0, "isotope": "93Nb", "quadrupole_coupling_size_MHz": 24.6, "highest_NQR_line_MHz": 4.09}, "Ga": {"Vzz_1e21_V_per_m2": 2.14, "asymmetry": 0.0, "Vzz_axis": "along c (along its bonds to Nb and Ti)", "isotope": "69Ga", "quadrupole_coupling_size_MHz": 8.83, "highest_NQR_line_MHz": 4.42}}}, "structure": {"cell": {"a": 4.489, "c": 19.984}, "sites": [["Ti", "3a", 0, 0, 0], ["Ti", "6c", 0, 0, 0.4213], ["Nb", "6c", 0, 0, 0.1388], ["Ga", "6c", 0, 0, 0.2759]], "relaxed_in": "r²SCAN", "starting_structure": "a calculated one from the Alexandria database"}, "ground_state": {"method": "r²SCAN", "program": "dft", "energy_above_hull_meV_per_atom": 79, "magnetic_order": "none"}, "notes_on_the_results": {"notes": ["By Löwdin's projections, Ga's p orbital along the axis of Vzz holds 0.88 electrons, and the two across it 0.93 each on average. These counts move charge from anions to cations, so they compare only between sites with like neighbours, and to about 0.03 electron. In our tests an imbalance of under 0.2 electron followed the gradient poorly.", "At Ti1, Ti2 and Nb, a coarser mesh of k-points may change the gradient by up to a quarter, or by 0.04 × 10²¹ V/m² where it is small."]}, "run_times": {"this_property": ["r²SCAN single point with electric field gradients (7 atoms, 4,000 k-points): 13 s on 16 vCPUs (AMD EPYC).", "r²SCAN single point with electric field gradients (7 atoms, 1,568 k-points): 21 s on 4 vCPUs (AMD EPYC).", "r²SCAN single point (7 atoms, 864 k-points): 19 s on 4 vCPUs (AMD EPYC).", "Together these used 6.1 vCPU-minutes."]}}